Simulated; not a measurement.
{"formula": "YGa6", "space_group": "P4/nbm", "property": "electron–phonon coupling and superconductivity", "method": {"name": "An attempt at harmonic phonons and their coupling to the electrons by linear response in r²SCAN, without spin–orbit coupling", "program": "dft", "known_error": "In our tests, several metals that have been made had an imaginary phonon in PBEsol, and of the 48 that didn't, three had one in r²SCAN."}, "structure": {"origin_choice": 2, "cell": {"a": 5.933, "c": 7.505}, "sites": [["Y", "2c", 0.75, 0.25, 0], ["Ga", "4g", 0.25, 0.25, 0.1616], ["Ga", "8m", 0.064, 0.936, 0.3499]], "relaxed_in": "r²SCAN", "starting_structure": "a measured one from the Crystallography Open Database"}, "values": {"electron_phonon_coupling_lambda": null, "superconducting_temperature_K": null}, "ground_state": {"method": "r²SCAN", "program": "dft", "energy_above_hull_meV_per_atom": 0, "magnetic_order": "none"}, "notes_on_the_results": {"notes": ["No value is given. In r²SCAN it has an imaginary harmonic phonon, of 2.5i meV at Γ. The crystal may distort, or be held by its atoms' own motion, or the functional may be wrong. A mode this small can also come from too few k-points. In that phonon, Ga has 99% of the atoms' mean square displacement. That displacement is 97% in the plane of a and b. Of the mean square motion between Ga and its nearest neighbours (Ga), nearly all is across the bonds."]}, "run_times": {"this_property": ["r²SCAN single point, 2 runs (14 atoms): 7 s (36 k-points) and 15 s (360 k-points) on 4 vCPUs (AMD EPYC).", "r²SCAN relaxation (14 atoms, 150 k-points, 2 steps): 7 s on 16 vCPUs (AMD EPYC).", "r²SCAN DFPT electron–phonon coupling with its ground state, Boltzmann resistivity and Eliashberg equations, completed despite an imaginary phonon (14 atoms, 108 k-points, 4-point q-mesh, 2,048-point fine k- and q-mesh): 33 min on 60 vCPUs (Intel Xeon).", "Together these used 33 vCPU-hours."]}}